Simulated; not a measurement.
{"formula": "Li2In2GeSe6", "space_group": "Cc", "property": "the band gap in LAK, TASK, mTASK or HLE17, semilocal stand-ins for a hybrid", "method": {"name": "a meta-GGA made for gaps, starting from the crystal as relaxed in r²SCAN+rVV10", "program": "VASP 6.6.1", "settings": {"functional": "LAK"}, "run_in": "LAK", "in_general": "Each meta-GGA is self-consistent on the ground state's structure and magnetic order, without spin–orbit coupling. Against measured gaps, our mean signed errors for s–p semiconductors and for insulators over 4.5 eV were: TASK +0.1 and −0.5 eV, mTASK +0.4 and +0.5, LAK −0.2 and −2.4, HLE17 −0.3 and −1.7, and r²SCAN −0.6 and −2.5. All were low for oxides with empty d shells, and TASK averaged −0.7 in oxides and fluorides. VASP gives the levels, and our own scripts find the band edges. Any check in GPAW calls Libxc through a wrapper of our own for LAK and HLE17, and makes some of its PAW files afresh."}, "values": {"band_gap_in_LAK_in_eV": 1.94, "excess_of_the_least_direct_gap_over_the_band_gap_in_LAK_in_eV": 0}, "structure": {"cell": {"a": 12.762, "b": 7.449, "c": 12.694, "beta": 110.04}, "sites": [["Li", "4a", 0, 0.1005, 0], ["Li", "4a", 0.211, 0.2947, 0.6676], ["In", "4a", 0.0234, 0.4068, 0.3142], ["In", "4a", 0.3458, 0.0702, 0.0102], ["Ge", "4a", 0.275, 0.2336, 0.2517], ["Se", "4a", 0.0182, 0.2549, 0.4971], ["Se", "4a", 0.1965, 0.2623, 0.0577], ["Se", "4a", 0.2031, 0.9775, 0.3061], ["Se", "4a", 0.2299, 0.4859, 0.3371], ["Se", "4a", 0.3972, 0.2301, 0.6235], ["Se", "4a", 0.4684, 0.2491, 0.3031]], "relaxed_in": "r²SCAN+rVV10", "starting_structure": "a measured one from the Crystallography Open Database"}, "notes_on_the_results": {"notes": ["Band gap in LAK, by VASP, on the structure that r²SCAN+rVV10 gave: 1.94 eV, direct, at Γ.", "Band gap in r²SCAN+rVV10 itself, by our DFT code in the ground state: 1.63 eV, direct, at Γ."]}, "run_times": {"this_calculation": ["VASP, LAK ground state and band-edge search (22 atoms, 18 k-points): 32 min on 16 vCPUs (AMD EPYC)."]}}